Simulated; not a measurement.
{"formula": "NH4CsF2", "space_group": "Pnma", "property": "point defect", "of": {"defect": "Ho on Cs's site"}, "method": {"name": "r²SCAN supercell at one k-point, searched from several starting structures in PBEsol, corrected for its size, and set against HSE06's band edges, with the 4f electrons of Ho held in the core, as many as Ho³⁺ has", "program": "VASP 6.6.1, with our DFT code for the band edges and the permittivity, and pydefect 0.10.1 for the correction", "known_error": "This sort of defect wasn't checked systematically, but donors' levels deeper than 0.1 eV were 0.4 eV from measured ones on average, and anion vacancies' 0.6 eV; any level at which the 4f shell of Ho gains or loses an electron is missing, and so is any charge that needs one; formation energies were 0.5 eV off for Schottky and Frenkel pairs, nearly all in halides, and a like calculation of neutral oxygen vacancies was 0.8 eV off."}, "notes": ["Charges from +2 to 0 were calculated, in a supercell of 128 atoms whose images lie 11.0 Å apart. There, at one mean-value k-point, away from Γ, VASP relaxed eleven defect structures with PBEsol, and then, with r²SCAN, the best at each charge that the defect held. A relaxation stops, often at its first step in the second functional, once it is predicted to gain under 4 meV more in the first or 8 meV in the second, and that gain is counted. One that runs out of steps may have up to 50 meV left. The size correction (after Kumagai and Oba) uses a static permittivity of 6.5 to 9.2 by axis.", "The 4f electrons of Ho are held in the core, so any band edge, level or trapping that they would bring is left out.", "The remaining notes are on the crystal's structure and ground state.", "The gap in r²SCAN is typically 20 to 30% too narrow, by our tests."], "caution": "Some of these results are doubtful; see the notes after them.", "values": {"host_band_gap_eV": 7.72, "stable_charges": [2, 1, 0], "further_charges_may_be_stable": true, "transition_levels": [{"charges": "+2/+1", "above_valence_band_eV": 5.59, "below_conduction_band_eV": 2.13, "kind": "electron localised at the defect"}, {"charges": "+1/0", "above_valence_band_eV": null, "below_conduction_band_eV": null}], "formation_energy_with_fermi_level_at_valence_band_top_eV": {"+2": -7.85, "+1": -2.26, "0": null}, "formation_energy_with_fermi_level_in_mid_gap_eV": -0.13, "growth_for_these_energies": {"chemical_potentials_from_elements_at_0_K_eV": {"Ho": -7.59, "Cs": -2.11}, "in_equilibrium_with": ["N₂ gas at 1000 K and 1 bar", "solid NH₄F from the Materials Project", "solid CsHF₂ from the Materials Project", "solid Cs₃HoF₆ from Alexandria"]}, "unpaired_electrons_outside_4f_shells": {"+2": 0, "+1": 1}, "capture_of_a_carrier": {"charge_before": 1, "captures": "hole", "zero_phonon_line_eV": 5.59, "relaxation_energy_eV": 4.36, "mean_phonon_energy_meV": 135, "huang_rhys_factor": null, "classical_barrier_to_nonradiative_capture_eV": 0.09, "emission_peak_if_radiative_eV": null, "emission_width_at_300_K_eV": null}}, "structure": {"cell": {"a": 7.189, "b": 4.139, "c": 13.622}, "sites": [["Cs", "4c", 0.1084, 0.25, 0.1444], ["N", "4c", 0.3574, 0.25, 0.8934], ["H", "4c", 0.2658, 0.25, 0.8331], ["H", "4c", 0.4895, 0.25, 0.8639], ["H", "8d", 0.1698, 0.545, 0.4361], ["F", "4c", 0.1365, 0.25, 0.7398], ["F", "4c", 0.2593, 0.25, 0.4984]], "relaxed_in": "r²SCAN", "starting_structure": "a calculated one from the Materials Project"}, "ground_state": {"method": "r²SCAN", "program": "our DFT code", "energy_above_hull_meV_per_atom": 0, "magnetic_order": "none"}, "notes_on_the_results": {"notes": ["Aligned by the mean electrostatic potential, HSE06's valence-band top lies 0.97 eV below r²SCAN's, and its conduction-band bottom 0.28 eV above r²SCAN's, whose gap is 6.46 eV with the supercell's settings. Unless it is said below, a deep level stays put while those edges move, so its depth changes by that edge's shift.", "At the level (+2/+1) the electron is localised in an antibonding orbital around one N (one with 2 Cs and 4 H neighbours). Its energy is taken from the orbital that it fills, in the distorted cell with that orbital empty, since r²SCAN would spread it out, and moves with the conduction-band bottom from r²SCAN to HSE06. The level (+1/0) isn't given: a further electron may well be held like the one before it, but this method can't show how deeply. It isn't known whether the defect can turn negative.", "At a charge of +2, it has 7 F at 2.23 to 2.29 Å and 8 H at 3.19 to 3.30 Å, where Cs had 7 F at 3.02 to 3.18 Å and 10 H at 3.36 to 3.56 Å (of which 2 H are now 3.78 to 3.82 Å away), and 5 F atoms have moved 0.9 to 1.0 Å towards the defect's site. At a charge of +1 the defect has the localised electron. 44% of its orbital is on one N, with 38% on one H nearby. The N's 4 bonds to H, of 1.02 to 1.06 Å, change by between −0.04 and +0.63 Å, and its 2 bonds to Cs, of 3.75 to 3.87 Å, shorten by between 0.16 and 0.19 Å.", "By these energies the crystal can't form from F₂, H₂ and N₂ at 1000 K and 1 bar (−1.09 eV for F, −0.71 eV for H and −1.03 eV for N), so the growth that needs the least of those gases is taken, whether or not it is the best.", "At a charge of +1 the defect can capture a hole from the valence-band top, which frees 5.59 eV. The atoms then move, by 9.5 amu^½ Å in mass-weighted distance, and give 4.36 eV to phonons, so the emission peaks at 1.23 eV. Of that relaxation, 0.48 eV is the correction for the cell's size, mostly for the ions' polarisation beyond it. The motion and its forces are only those within the cell. By the forces that set off that motion, the phonons' mean energy is 135 meV, and so the Huang–Rhys factor is 32. That makes the band 1.80 eV wide at half its height in the cold, and 1.81 eV at 300 K. The two states' parabolas cross 0.09 eV up, which is the classical barrier to capture without light. Any error in HSE06's gap passes into these energies. Stiff modes rule the phonons' mean energy, and far softer ones the atoms' motion, so that Huang–Rhys factor can't be trusted. This isn't the light of a transition within Ho's own d or f shells, which wasn't calculated. By these energies so much of what the capture frees goes to phonons that it would hardly give light, so its peak and width are only for information. The hole is taken from its band's edge, though by this method it first traps itself in this crystal, by 2.64 eV, which would lower the zero-phonon line by as much. In our tests in GaN, this method's emission peaks were 0.15 to 0.9 eV too low.", "These further numbers aren't settled. By r²SCAN's own states, at +2, +1 and 0, without the trapped one, (+1/0) lies 0.13 eV inside the conduction band.", "By this method an electron also traps itself in the perfect crystal, by 0.50 eV, so no more than the rest of its depth binds it to the defect.", "These numbers aren't settled, and are only for information. With the Fermi level at the valence-band top, the formation energy came out at 5.34 eV or less at a charge of 0. A bound isn't a run's energy, but that of the next charge with a weakly bound carrier added.", "With the Fermi level less than 3.93 eV above the valence-band top its energy is below zero, so it would form until it had pushed the Fermi level back.", "Only the nearest neighbours are listed, so longer bonds may be left out. HSE06 often makes so wide a gap too narrow, by a few tenths of an eV or, in the widest, by over 2 eV, so levels may lie further from one edge or both than is given, and one just inside the true gap may be missed. The edges' error also passes into the formation energies of charged states, and of those with a shallow or localised carrier."]}, "run_times": {"this_property": ["Our DFT code, r²SCAN single point (32 atoms, 24 k-points): 13 s on 4 vCPUs (AMD EPYC).", "Our DFT code, r²SCAN single point (32 atoms, 96 k-points): 8 s on 16 vCPUs (AMD EPYC).", "Our DFT code, HSE06 single point with band energies (32 atoms, 18 k-points, bands at 1 k-point): 39 s on 16 vCPUs (AMD EPYC).", "Our DFT code, r²SCAN single point with band energies (32 atoms, 48 k-points, bands at 4 k-points): 22 s on 4 vCPUs (AMD EPYC).", "Our DFT code, r²SCAN DFPT Γ-point phonons, permittivity and Born charges with their ground state (32 atoms, 24 k-points, further k-points of its own for the field's response): 57 s on 16 vCPUs (AMD EPYC).", "pydefect, finite-size charge corrections, 15 runs: 2 to 10 s each on 4 vCPUs (AMD EPYC), summing to 64 s.", "Its runs, timed or not, include those on the perfect crystal, and any on an element, but not those behind its hull of competing phases."]}}